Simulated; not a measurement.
{"property": "adsorption energy", "adsorbate": "NMe3", "adsorbate_name": "trimethylamine", "adsorbate_formula": "C3H9N", "surface": "a free monolayer of MoS₂", "series": ["Adsorption of ammonia and the methylamines on a free monolayer of MoS₂, changing the number of methyl groups"], "definition": "The energy of the slab with one adsorbate, less those of the relaxed clean slab and the free adsorbate, so that a negative one means binding. It has no zero-point, thermal or spin–orbit term.", "method": "Plane-wave PAW DFT, with a dipole correction and Gaussian smearing of 0.01 eV, extrapolated to none. r²SCAN+rVV10 relaxed the slabs at a cutoff of 570 eV with a shifted 2×2 mesh. rev-vdW-DF2, RPBE-D3, HSE06-D3 and ωB97M-V are self-consistent single points on those structures, at 510 eV (570 for ωB97M-V). D3 is the dftd3 library's, with zero damping for RPBE and Becke–Johnson damping for HSE06. The free adsorbate is in a box, at Γ, relaxed from a conformer that the learned potential OrbMol chose. The DFT code's cutoffs are the middle of a smooth edge, and its single points have its search for lower electronic states. The slab's runs have no spin, and that with the adsorbate was tested for a magnetic state.", "slab": "The sheet has the bulk crystal's lattice, and one atom is held so that it can't drift. Its cell has 32 S and 16 Mo, and one adsorbate on one side, which is 0.72 per nm².", "search": "The learned potential PET-MAD with D3 and another learned potential proposed poses from 240 starts and 48 further moves. DFT took a few steps in 10 trials, and went on to relax 2. The search was for the whole molecule, and didn't look for its reactions, whose products may lie much lower. Starts were put in contact, so a barrier may lie between the gas and a structure here.", "known_errors": "Against 9 measured energies of hydrocarbons, N₂ and CO on graphite or graphene, r²SCAN+rVV10 passed our check. It missed them by 0.01 eV on average (3% of their mean), and changes between like cases by 0.02 eV (7%). The other methods' errors in the energies were 6% in rev-vdW-DF2 and 6% in RPBE-D3. No other layered crystal was checked, so this case counts as unchecked. In 76 adsorptions of molecules on silicon and, less often, its oxide and nitride, mostly weak ones, the mean differences from our values corrected to CCSD(T) were 8% (0.05 eV) for r²SCAN+rVV10, 10% for rev-vdW-DF2, 12% for ωB97M-V, 15% for RPBE-D3 and 17% for HSE06-D3. In 70 random cases, two searches that were at least as thorough as this one differed by over 0.05 eV in five (by up to 1.2 eV, or about 50%), and in a sixth only one of them found a minimum with the molecule whole. So a lower structure is missed in a few per cent or more. In 25 cases, 1.3 to 2 times the area moved the energy by 0.02 eV on average (1%), and 0.19 at most. In 27 cases on nine crystalline faces, a slab half as thick again moved it by 0.01 eV on average (1%) and 0.08 at most, but on rutile TiO₂(110) the thickness moved it by up to 0.3 eV (12%).", "adsorption_energy_eV": {"r²SCAN+rVV10": -0.48, "rev-vdW-DF2": -0.47, "RPBE-D3": -0.48, "HSE06-D3": -0.58, "ωB97M-V": -0.55}, "agreement": "The 5 functionals agree on the sign. They span 0.11 eV, or 23% of r²SCAN+rVV10's value.", "in_r²SCAN+rVV10": {"geometry": {"about": "A bond here is a distance within 0.4 Å of the sum of two covalent radii, or 0.3 Å with H.", "binding": "No atom of it is within bonding distance of the surface, and it has no ordinary hydrogen bond.", "pair_that_comes_nearest_to_a_bond_ang": {"adsorbate N to surface S": 3.28}, "height_of_its_lowest_N_over_the_outermost_S_ang": 2.72, "largest_move_in_the_slab_but_for_H_ang": {"Mo": 0.01}, "shortest_distance_to_its_periodic_images_ang": 8.53}, "parts_of_the_energy_eV": {"straining_the_slab": 0.0, "straining_the_adsorbate": 0.0, "joining_the_two_in_those_shapes": -0.48}, "rVV10's_term_within_the_whole_eV": -0.3, "bader_charges_e": {"net_on_the_adsorbate's_atoms": 0.03}, "dipole_of_the_free_adsorbate_debye": 0.49, "shift_of_the_vacuum_level_on_adsorption_eV": -0.32, "structure": {"about": "In Å, from the slab's nearest atom, with z along the outward normal.", "cell_ang": [[12.693, 0.0, 0.0], [-6.346, 10.992, 0.0], [0.0, 0.0, 24.0]], "adsorbate": ["C 1.20 1.13 3.16", "N 0.00 1.83 2.72", "C -1.20 1.15 3.17", "C 0.01 3.21 3.17", "H 1.19 0.11 2.78", "H 2.08 1.64 2.78", "H 1.27 1.09 4.26", "H -2.08 1.66 2.79", "H -1.26 1.11 4.27", "H -1.20 0.12 2.78", "H 0.90 3.72 2.78", "H 0.01 3.29 4.27", "H -0.87 3.73 2.79"], "nearest_atoms_of_the_slab": ["S 0.00 0.00 0.00", "S 1.59 2.75 0.00", "S -1.59 2.75 0.00", "S 3.17 0.00 0.00", "S -3.17 0.00 0.00", "S 0.00 5.50 0.00", "S 1.59 -2.75 0.00", "S 3.17 5.50 0.00", "S 4.76 2.75 0.00", "S -4.76 2.75 0.00"]}}, "orbital_levels_from_the_vacuum_eV": {"about": "A thin slab's edges differ from a thick crystal's, and may be those of either face. An empty level within 1.2 eV of the vacuum is left out.", "r²SCAN+rVV10": {"clean_slab_over_the_whole_zone": {"highest_filled": -6.16, "lowest_empty": -4.4}, "free_adsorbate": {"highest_filled": -5.11}, "clean_slab_on_the_mesh": {"highest_filled": -6.19, "lowest_empty": -4.34}, "with_the_adsorbate_on_the_mesh": {"highest_filled": -5.37, "lowest_empty": -4.02, "shares_of_those_on_the_adsorbate": [0.91, 0.0]}}, "HSE06": {"clean_slab_over_the_whole_zone": {"highest_filled": -6.38, "lowest_empty": -4.23}, "free_adsorbate": {"highest_filled": -5.85}, "clean_slab_on_the_mesh": {"highest_filled": -6.44, "lowest_empty": -4.16}, "with_the_adsorbate_on_the_mesh": {"highest_filled": -5.96, "lowest_empty": -3.88, "shares_of_those_on_the_adsorbate": [0.81, 0.0]}}}, "runs_below": "They are those on the slab with its adsorbate, and any that ran out of memory. The references' had like inputs, and are left out with their warnings. The first steps were stopped after six on purpose, which the DFT code can call a failure.", "run_times": ["relaxations with a learned potential, and not DFT (61 atoms): 8 s on one shared H100.", "search for poses with the learned potential PET-MAD-S 1.6.0 and D3 (61 atoms): 912 s on 16 vCPUs (AMD EPYC).", "r²SCAN+rVV10 first steps from several poses in the DFT code, 3 runs (61 atoms): 238 to 739 s each on 8 vCPUs (AMD EPYC, Intel Xeon).", "r²SCAN+rVV10 relaxation (61 atoms): 79 s on 8 vCPUs (AMD EPYC).", "r²SCAN+rVV10 single point, 2 runs (61 atoms): 432 to 513 s each on 8 vCPUs (AMD EPYC).", "rev-vdW-DF2 and RPBE single points (61 atoms): 57 s on 8 vCPUs (AMD EPYC).", "HSE06 single point (61 atoms): 669 s on 8 vCPUs (AMD EPYC).", "run in the DFT code that needed more memory: 1,469 s on 8 vCPUs (Intel Xeon).", "ωB97M-V single point (61 atoms): 3,541 s on 16 vCPUs (Intel Xeon)."]}